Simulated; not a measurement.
{"formula": "Ca2Al2SiO7", "space_group": "P2_1", "property": "Pockels effect", "method": {"name": "r²SCAN perturbation theory for χ⁽²⁾, the Raman tensors, the Born charges and the vibrations at Γ, in a clamped cell at 0 K and at low optical frequency", "program": "The DFT code, with our own scripts for combining those by Veithen, Gonze and Ghosez's formula", "known_error": "In our tests on ten bulk crystals with gaps over 1.5 eV in r²SCAN, a main entry was typically 16% from the measured one and 0.6 to 1.3 times it, but three or four times off against films of AlN and GaN, and other entries were rougher."}, "notes": ["r is in Voigt's notation, with x, y and z along a, b and c. Symmetry gives the entries that aren't listed, and all change sign in the inverted crystal.", "Each largest value is over all polarisations of the light and directions of the field. The field's sense, which isn't given, is the one that makes r positive, and its parts' signs follow that.", "A field E changes the refractive index n by −n³rE/2.", "A direction in square brackets is a lattice vector's.", "The electrons' and the ions' parts are given for the six largest entries only.", "The remaining notes are on the crystal's structure and ground state.", "The gap in r²SCAN is typically 20 to 30% too narrow, by our tests."], "caution": "The crystal's structure or ground state is in some doubt; see the notes after the results.", "structure": {"cell": {"a": 5.044, "b": 7.674, "c": 7.698, "beta": 90.76}, "sites": [["Ca", "2a", 0.0042, 0, 0.3974], ["Ca", "2a", 0.0213, 0.32, 0.0721], ["Al", "2a", 0.4626, 0.5251, 0.8938], ["Al", "2a", 0.4982, 0.6662, 0.256], ["Si", "2a", 0.4472, 0.8114, 0.6068], ["O", "2a", 0.1978, 0.0247, 0.1119], ["O", "2a", 0.236, 0.3097, 0.3968], ["O", "2a", 0.2996, 0.7491, 0.425], ["O", "2a", 0.3023, 0.3338, 0.8216], ["O", "2a", 0.3077, 0.5741, 0.0902], ["O", "2a", 0.3105, 0.0008, 0.6441], ["O", "2a", 0.3204, 0.6832, 0.7535]], "relaxed_in": "r²SCAN", "starting_structure": "a calculated one from the Alexandria database"}, "values": {"largest_r_pm_per_V": 0.52, "largest_n3r_pm_per_V": 2.45, "largest_n3r_over_the_permittivity_along_the_field_pm_per_V": 0.25, "of_the_largest_r": {"light_polarised": "at θ = 46° from z and φ = 0° from x", "field": "along b", "electrons_part_pm_per_V": 0.1, "ions_part_pm_per_V": 0.41, "clamped_permittivity_along_the_field": 10.5}, "of_the_largest_n3r_over_the_permittivity": {"light_polarised": "along [011]", "field": "at θ = 49° from z and φ = −162° from x", "refractive_index": 1.684, "r_pm_per_V": 0.45, "electrons_part_pm_per_V": 0.13, "ions_part_pm_per_V": 0.32, "clamped_permittivity_along_the_field": 8.38, "vibrations_that_give_most": [{"frequency_cm-1": 82, "part_pm_per_V": 0.09, "kinetic_energy": "50% on O and 47% on Ca"}]}, "r_pm_per_V": {"r43": 0.42, "r52": -0.3, "r12": -0.22, "r32": -0.21, "r63": -0.2, "r41": -0.18, "r22": -0.12, "r61": -0.05}, "electrons_parts_pm_per_V": {"r43": 0.08, "r52": -0.1, "r12": -0.07, "r32": 0.08, "r63": -0.1, "r41": -0.1}, "ions_parts_pm_per_V": {"r43": 0.34, "r52": -0.2, "r12": -0.15, "r32": -0.28, "r63": -0.1, "r41": -0.08}, "refractive_indices_for_light_polarised": {"at θ = 88° from z and φ = 180° from x": 1.675, "at θ = 2° from z and φ = 0° from x": 1.684, "along b": 1.685}}, "measured": ["Measured on Ca2Al2SiO7 (gehlenite, P-421m): refractive index 1.669 (single crystal, at 589 nm, in the basal plane, 298 K).", "Measured on Ca2Al2SiO7 (gehlenite, P-421m): refractive index 1.669 (at 589 nm, in the basal plane)."], "ground_state": {"method": "r²SCAN", "program": "dft", "energy_above_hull_meV_per_atom": 0, "magnetic_order": "none"}, "notes_on_the_results": {"notes": ["The electrons' response keeps r²SCAN's own gap, which is about 5.2 eV on its k-mesh, though a mesh can miss the band edges. The cell is clamped, as above its acoustic resonances, so the part that a piezoelectric strain adds is left out.", "The product n³r is largest for about the same light and field as r.", "The remaining notes are on the crystal's structure and ground state.", "Learned potentials relaxed some other structures of this formula and put them higher, and DFT didn't calculate them, so one may still be lower."]}, "run_times": {"this_property": ["r²SCAN DFPT Raman tensors and χ⁽²⁾ with their ground state (24 atoms, 12 k-points, 45-point k-mesh for the density and further k-points of its own for the field's response): 93 s on 16 vCPUs (Intel Xeon).", "r²SCAN DFPT Γ-point phonons, permittivity and Born charges with their ground state (24 atoms, 45 k-points, further k-points of its own for the field's response): 65 s on 16 vCPUs (AMD EPYC).", "Together these used 42 vCPU-minutes."]}}